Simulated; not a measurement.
{"formula": "Ba5Pt2O9", "space_group": "P321", "property": "point defect", "of": {"defect": "interstitial H"}, "method": {"name": "r²SCAN supercell at one k-point, searched from several starting structures in PBEsol, relaxed in VASP, given its energies by single points in our DFT code, corrected for its size, and set against HSE06's band edges", "program": "VASP 6.6.1 for the supercells' structures, with our DFT code for their energies, our DFT code for the band edges and the permittivity, and pydefect 0.10.1 for the correction", "known_error": "This sort of defect wasn't checked systematically, but donors' levels deeper than 0.1 eV were 0.4 eV from measured ones on average, and anion vacancies' 0.6 eV; formation energies were 0.5 eV off for Schottky and Frenkel pairs, nearly all in halides, and a like calculation of neutral oxygen vacancies was 0.8 eV off. All those tests but the oxygen vacancies' had VASP's energies for the supercells, and not our DFT code's. The cells weren't relaxed again in our DFT code, which would usually change the energies only slightly. A capture's relaxation and emission peak are more sensitive to that."}, "notes": ["Charges from +1 to −1 were calculated, in a supercell of 96 atoms whose images lie 10.2 Å apart. There, at one mean-value k-point, away from Γ, VASP relaxed twelve defect structures with PBEsol, and then, with r²SCAN, the best at each charge that the defect held. A relaxation stops, often at its first step in the second functional, once it is predicted to gain under 4 meV more in the first or 8 meV in the second, and that gain is counted. One that runs out of steps may have up to 50 meV left. The size correction (after Kumagai and Oba) uses a static permittivity of 16.1 to 19.2 by axis.", "Only its likeliest places were calculated, so a lower one may have been missed. Only the nearest neighbours are listed, so longer bonds may be left out. In such a compound of Pt, HSE06's gap may be too wide as well as too narrow, and the levels' depths err with it. The edges' error also passes into the formation energies of charged states, and of those with a shallow or localised carrier.", "The remaining notes are on the crystal's structure and ground state.", "In our tests on compounds of Rh, Ir, Pd, Pt or Au with oxygen or a halogen, the gap in r²SCAN was typically 30 to 50% narrower than HSE06's, which may itself be too wide.", "With spin–orbit coupling a gap in r²SCAN is usually too narrow, so it needn't be nearer the real one than the gap without."], "caution": "The crystal's structure or ground state is in some doubt; see the notes after the results.", "structure": {"cell": {"a": 10.188, "c": 8.926}, "sites": [["Ba", "1a", 0, 0, 0], ["Ba", "2d", "1/3", "2/3", 0.2466], ["Ba", "3e", 0.6339, 0, 0], ["Ba", "3f", 0.6697, 0, 0.5], ["Ba", "6g", 0.0313, 0.3347, 0.7361], ["Pt", "2c", 0, 0, 0.3458], ["Pt", "2d", "1/3", "2/3", 0.5912], ["Pt", "2d", "1/3", "2/3", 0.9001], ["O", "3f", 0.1484, 0, 0.5], ["O", "6g", 0.0069, 0.8329, 0.2215], ["O", "6g", 0.1718, 0.6497, 0.7458], ["O", "6g", 0.1754, 0.4897, 0.0251], ["O", "6g", 0.1764, 0.4938, 0.4664]], "relaxed_in": "r²SCAN", "starting_structure": "a calculated one from the Materials Project"}, "values": {"host_band_gap_eV": 3.67, "stable_charges": [1, -1], "further_charges_may_be_stable": true, "transition_levels": [{"charges": "+1/-1", "above_valence_band_eV": 2.06, "below_conduction_band_eV": 1.61}], "formation_energy_with_fermi_level_at_valence_band_top_eV": {"+1": -0.73, "0": 1.38, "-1": 3.39}, "formation_energy_with_fermi_level_in_mid_gap_eV": 1.11, "growth_for_these_energies": {"favours_the_defect": "most", "chemical_potentials_from_elements_at_0_K_eV": {"H": -1.24}, "in_equilibrium_with": ["solid Ba(OH)₂ from the Materials Project", "solid Ba₂PtO₃ (structure by analogy)", "solid Ba₄Pt₃O₉ from the Materials Project"]}, "capture_of_a_carrier": {"charge_before": -1, "captures": "hole", "zero_phonon_line_eV": 2.01, "relaxation_energy_eV": null, "mean_phonon_energy_meV": null, "huang_rhys_factor": null, "classical_barrier_to_nonradiative_capture_eV": null, "emission_peak_if_radiative_eV": null, "emission_width_at_300_K_eV": null}}, "ground_state": {"method": "r²SCAN", "program": "our DFT code", "energy_above_hull_meV_per_atom": 0, "magnetic_order": "none"}, "notes_on_the_results": {"notes": ["Aligned by the mean electrostatic potential, HSE06's valence-band top lies 0.85 eV below r²SCAN's, and its conduction-band bottom 0.47 eV above r²SCAN's, whose gap is 2.35 eV with the supercell's settings. These values leave out spin–orbit coupling, which narrows the ground state's gap by 0.12 eV. Unless it is said below, a deep level stays put while those edges move, so its depth changes by that edge's shift.", "The formation energies and levels are from single points in our DFT code with r²SCAN, at the same k-point, on the structures that VASP relaxed: the perfect cell's and the defect's at charges of +1, 0 and −1. The elements' energies are our DFT code's too, as the chemical potentials are. The structures, the spins, the orbitals that decide which states count and the relaxation that follows a capture are VASP's. So are r²SCAN's own gap and band edges above, and the energy by which the perfect crystal traps a carrier, which therefore compares only roughly with the energies here.", "The level (+1/−1) takes more than one electron at once, but there the charge 0 lies 0.05 eV higher, so near that a negative U isn't shown.", "At a charge of +1, it has 1 O at 1.02 Å. At a charge of −1, it has 1 O at 1.02 Å, and one O atom has moved 1.1 Å towards it.", "From H₂ gas at 1000 K and 1 bar, whatever else that would form, H⁺ costs −1.26 eV with the Fermi level at the valence-band top.", "At a charge of −1 the defect can capture a hole from the valence-band top, which frees 2.01 eV. The energy that the atoms then give to phonons is uncertain, since before they move the captured carrier may lie partly in a band, so it isn't given, and nor is what follows from it. Any error in HSE06's gap passes into these energies. This capture is at the level (0/−1), 2.01 eV above the valence-band top and 1.66 eV below the conduction-band bottom. That isn't among the levels above, since the state at a charge of 0 misses being stable by 0.05 eV where it comes nearest. In that state, with one unpaired electron and 60% of the atoms' spin on one Pt, it has 1 O at 1.03 Å. The hole is taken from its band's edge, though by this method it first traps itself in this crystal, by 0.39 eV, which would lower the zero-phonon line by as much.", "In r²SCAN the lowest state at a charge of −1 came from the proton's own structure, and lies 0.33 eV below the best from the other starting structures. From +1 to that state the H stays bonded to O, and one Pt–O bond lengthens from 2.09 to 2.88 Å.", "H is bonded at −1 as it is at +1, so it isn't a hydride there, and the two electrons are on the host.", "H₂ and O₂ are taken as no richer than at 1000 K and 1 bar, and all else is at 0 K. Steam and hydrogen's other gaseous compounds are counted only as solids at 0 K, so in a crystal that hydrogen reduces easily the true formation energy is higher. With the Fermi level less than 0.73 eV above the valence-band top, or less than 0.28 eV below the conduction-band bottom, its energy is below zero, so it would form until it had pushed the Fermi level back.", "The remaining notes are on the crystal's structure and ground state.", "The ground state's band edges weren't searched for again with spin–orbit coupling, so its gap with that may be too wide."]}, "run_times": {"this_property": ["Our DFT code, r²SCAN single point, 5 runs: from 41 s (97 atoms, 1 k-point, charged cell) to 2.9 min (96 atoms, 1 k-point) on 4 vCPUs, summing to 7.2 min.", "Our DFT code, HSE06 single point with band energies (48 atoms, 18 k-points, bands at 1 k-point): 6.2 min on 32 vCPUs (AMD EPYC).", "Our DFT code, r²SCAN single point with band energies (48 atoms, 36 k-points, bands at 4 k-points): 20 s on 16 vCPUs (AMD EPYC).", "Our DFT code, r²SCAN DFPT Γ-point phonons, permittivity and Born charges with their ground state (48 atoms, 3×3×3 k-mesh, further k-points of its own for the field's response): 7.3 min on 16 vCPUs (AMD EPYC).", "pydefect, finite-size charge corrections, 16 runs: 2 to 4 s each on 4 vCPUs (AMD EPYC), summing to 46 s.", "Its runs, timed or not, include those on the perfect crystal, and any on an element, but not those behind its hull of competing phases."]}}